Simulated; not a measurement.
{"formula": "YAl2", "space_group": "Fd-3m", "property": "surface energy and work function", "of": {"face": "(1 0 0)", "terminations": ["2 Al, with Y at 0.98 Å beneath it as cut", "Y, with 2 Al at 0.98 Å beneath it as cut"]}, "method": {"name": "r²SCAN on a slab", "program": "dft", "known_error": "In our r²SCAN tests, work functions were 0.2 eV too low on average and up to 0.7 (37 faces of 16 crystals), and five elements' mean surface energies within 21% of measurement; compounds' are untested."}, "notes": ["The surface stress is rough: in our test on one face of a metal, it went from 0.8 to 1.9 N/m with the mesh and the thickness.", "The cut breaks 32.4 Y–Al (3.26 Å), 13.0 Al–Al (2.78 Å) and 6.5 Y–Y (3.40 Å) bonds per nm², for the two new faces together.", "The slab's two sides differ, so its energy and stress are their means, and any pair of numbers is in the order of the terminations.", "The slab is bare and stoichiometric. A learned potential (PET-OMat) chose its cut and starting positions, from which r²SCAN relaxed it, with its middle held. A reconstruction may have been missed, and no other thickness was tried."], "caution": "The crystal's structure or ground state is in some doubt; see the notes after the results.", "structure": {"origin_choice": 2, "cell": {"a": 7.855}, "sites": [["Y", "8a", 0.125, 0.125, 0.125], ["Al", "16d", 0.5, 0.5, 0.5]], "relaxed_in": "r²SCAN", "starting_structure": "a calculated one from the Materials Project", "slab": {"atoms": 24, "thickness_A": 15.7, "surface_cell": {"a": 5.55, "b": 5.55, "gamma": 90.0}}}, "values": {"mean_surface_energy_J_per_m2": 1.57, "work_function_eV": [4.15, 2.88], "mean_tensile_surface_stress_averaged_over_directions_N_per_m": 1.5, "outer_atoms_move_out_from_slab_middle_A": [{"Al": -0.1}, {"Y": -0.08}]}, "ground_state": {"method": "r²SCAN", "program": "dft", "energy_above_hull_meV_per_atom": 0, "magnetic_order": "none"}, "notes_on_the_results": {"notes": ["Another cut of this face gives 1.47 J/m².", "Another cut of this face gives 1.51 J/m².", "The remaining notes are on the crystal's structure and ground state.", "Learned potentials relaxed some other structures of this formula and put them higher, and DFT didn't calculate them, so one may still be lower."]}, "run_times": {"this_property": ["The learned potential PET-OMat, first guess at the structure, which DFT may not use (6 atoms): 8 s on 4 vCPUs (AMD EPYC).", "The learned potential PET-OMat, screening and relaxations of candidate slabs, 3 runs (at most 112 atoms): from 28 s (1 face) to 2.0 min (7 faces) on 16 vCPUs, summing to 3.1 min.", "r²SCAN relaxation in a fixed cell, 2 runs (cell with vacuum, 4 steps): 36 s (18 atoms, 49 k-points) and 73 s (48 atoms, 25 k-points) on 4 vCPUs.", "r²SCAN relaxation in a fixed cell, 5 runs (cell with vacuum): from 21 s (24 atoms, 49 k-points, 4 steps) to 42 s (30 atoms, 35 k-points, 4 steps) on 16 vCPUs (AMD EPYC), summing to 2.8 min.", "r²SCAN single point, 6 runs: from 19 s (6 atoms, 1,500 k-points) to 65 s (18 atoms, 100 k-points, cell with vacuum) on 4 vCPUs, summing to 3.8 min.", "r²SCAN single point (36 atoms, 60 k-points, cell with vacuum): 4 s on one H100 GPU.", "r²SCAN single point, 6 runs: from 27 s (30 atoms, 70 k-points, cell with vacuum) to 60 s (48 atoms, 50 k-points, cell with vacuum) on 16 vCPUs (AMD EPYC), summing to 3.9 min.", "Together these used 3.0 vCPU-hours and 4 s of an H100.", "These runs were for 7 cuts of its faces together."]}}